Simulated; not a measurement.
{"material": "Al0.67Sc0.33N with Ca on 8.33% of the cation sites and O on 8.33% of the anion sites, stress-free", "series": ["Wurtzites with 4 Ca on cation sites and 4 O on anion sites, in a cell of 48 formula units, stress-free: the host changes", "Al0.67Sc0.33N with 4 X on cation sites and 4 O on anion sites, in a cell of 48 formula units, stress-free: the element X changes", "Al0.67Sc0.33N with n Ca on cation sites and n O on anion sites, in a cell of 48 formula units, stress-free: the number n changes"], "method": "Plane-wave PAW DFT in our DFT code, with static nuclei, in a neutral periodic cell of 48 formula units, Al28Sc16Ca4N44O4. Structures were searched with the learned potential PET-MAD, which also proposed the steps, and relaxed on r²SCAN+rVV10's forces at the k-point (¼, ¼, ¼). Values in r²SCAN, PBEsol and LDA are each relaxed again in that functional, on its own lattice, and HSE06's are single points on the r²SCAN+rVV10 structures. Energies, gaps and charges are taken on four k-points that include Γ, after a search for lower electronic states, which also tries spin in the main method, and in the others if the gap is narrow. A gap is between the last filled and the first empty level there, a defect's included. The smooth cutoff is centred at 570 eV, or 510 eV in HSE06. The cell's size and c/a are free, and it keeps its hexagonal or cubic shape. The cations are in one fixed quasi-random arrangement. Coordinations are Hoppe's effective ones, with their weighted bond lengths. PET-MAD tried each compensating vacancy or guest anion on each site in turn, separately in each stress-free phase. The layered structure is the wurtzite's own cell, relaxed with each column's mean buckling held at zero, so it needn't be a minimum. Rock salt and zinc blende have a quasi-random arrangement of their own. Two cells' levels are lined up by the mean electrostatic potential at their N atoms. There is no vibrational, surface or interface energy.", "known_errors": ["The checks against measurements give mean differences, for r²SCAN+rVV10 unless another method is named. Our marks were set beforehand. A value's is in brackets, and changes between compositions or stresses have to be within 50% of their size, with 80% going the right way.", "The lattice constant a, against AlScN and GaScN films: 0.8% off on 13 values (mark 1%); the changes are 31% off; 9 of 9 go the right way. This met our marks.", "The ratio c/a, against AlScN, AlBN, GaScN and ZnMgO films: 0.9% off on 20 values (mark 1.5%); the changes are 33% off; 12 of 12 go the right way. This met our marks.", "The HSE06 gap, against AlScN, AlBN, AlYN and ZnMgO films: 12% off on 13 values (mark 10%); the changes are 39% off; 7 of 8 go the right way. This missed our marks.", "The dopant's share past which rock salt is lower than wurtzite, against where it first appears in films: 33% off on 4 values (mark 25%). This missed our marks. It's 49% against 35 to 40% in AlScN, 37% against 58% in ZnMgO, and 19% against 30% in AlCrN.", "Other dopants weren't checked, nor the effects of vacancies or strain.", "VASP's r²SCAN+rVV10 differs by 1% on 7 energies (of 339 meV per formula unit on average).", "In undoped crystals, on 33 energies (of 350 meV per formula unit on average), the differences from the RPA are 3% for r²SCAN+rVV10, 5% for r²SCAN, 9% for PBEsol, 6% for LDA and 4% for HSE06.", "A doped cell's stress-free phases are searched twice, the second time harder. So a lower form may remain.", "Another quasi-random arrangement of the dopants changed 36 energies between phases by 5% on average, and 27 meV per formula unit at most."], "energy_over_the_wurtzite_phase_meV_per_formula_unit": {"layered hexagonal (held flat)": {"r²SCAN+rVV10": 96.6, "r²SCAN": 106.4, "PBEsol": 64.3, "LDA": 55.1, "HSE06": 97.7, "methods_agree_on_the_sign": "yes"}, "rock salt": {"r²SCAN+rVV10": 127.0, "r²SCAN": 170.6, "PBEsol": 63.7, "LDA": 39.0, "HSE06": 146.4, "methods_agree_on_the_sign": "yes"}, "zinc blende": {"r²SCAN+rVV10": 140.2, "r²SCAN": 138.3, "PBEsol": 134.0, "LDA": 139.7, "HSE06": 142.8, "methods_agree_on_the_sign": "yes"}}, "lowest_of_these": {"r²SCAN+rVV10": "wurtzite", "r²SCAN": "wurtzite", "PBEsol": "wurtzite", "LDA": "wurtzite", "HSE06": "wurtzite"}, "changes": {"from": "AlN with Sc on 33.3% of the cation sites, stress-free", "the layered hexagonal (held flat) phase's energy over the wurtzite phase's, in meV per formula unit": {"r²SCAN+rVV10": 21.0, "r²SCAN": 20.1, "PBEsol": 23.6, "LDA": 24.1, "HSE06": 23.6, "methods_agree_on_the_sign": "yes"}, "the rock salt phase's energy over the wurtzite phase's, in meV per formula unit": {"r²SCAN+rVV10": 25.1, "r²SCAN": 23.2, "PBEsol": 37.3, "LDA": 35.7, "HSE06": 37.4, "methods_agree_on_the_sign": "yes"}, "the zinc blende phase's energy over the wurtzite phase's, in meV per formula unit": {"r²SCAN+rVV10": 36.6, "r²SCAN": 36.2, "PBEsol": 35.1, "LDA": 36.5, "HSE06": 35.9, "methods_agree_on_the_sign": "yes"}, "the wurtzite phase's gap, in eV": {"r²SCAN+rVV10": -0.3, "r²SCAN": -0.32, "PBEsol": -0.2, "LDA": -0.19, "HSE06": -0.28, "methods_agree_on_the_sign": "yes"}, "the wurtzite phase's last filled and first empty levels, in eV": {"HSE06": [0.21, -0.07]}}, "phases": {"wurtzite": {"search": "PET-MAD relaxed 251 starts, of which 251 kept this phase, and r²SCAN+rVV10 refined 18.", "r²SCAN+rVV10": {"a_A": 3.314, "c_A": 5.026, "c_over_a": 1.517, "mean_u": 0.3989, "least_and_most_buckling_of_a_column_A": [0.22, 0.65], "volume_per_cation_site_A3": 23.91, "by_element": {"Al": {"coordination": 4.0, "bond_A": 1.908, "bader_charge_e": 2.49}, "Sc": {"coordination": 4.0, "bond_A": 2.08, "bader_charge_e": 1.89}, "Ca": {"coordination": 4.2, "bond_A": 2.255, "bader_charge_e": 1.46}, "N": {"coordination": 3.7, "bond_A": 1.96, "bader_charge_e": -2.26}, "O": {"coordination": 3.2, "bond_A": 1.973, "bader_charge_e": -1.55}}}, "r²SCAN": {"a_A": 3.317, "c_A": 5.045}, "PBEsol": {"a_A": 3.32, "c_A": 5.003}, "LDA": {"a_A": 3.296, "c_A": 4.944}, "gap_eV": {"r²SCAN+rVV10": 3.4, "r²SCAN": 3.43, "PBEsol": 2.99, "LDA": 2.95, "HSE06": 4.3}, "lowest_sites_found": [{"what": "O", "bonded_sites": ["Al", "Al", "Ca", "Ca"], "nearest_dopant_A": 2.0}, {"what": "O", "bonded_sites": ["Ca", "Sc", "Sc", "Sc"], "nearest_dopant_A": 2.0}, {"what": "O", "bonded_sites": ["Al", "Ca", "Ca", "Sc"], "nearest_dopant_A": 1.9}, {"what": "O", "bonded_sites": ["Al", "Ca", "Sc", "Sc"], "nearest_dopant_A": 2.0}]}, "layered hexagonal (held flat)": {"r²SCAN+rVV10": {"a_A": 3.473, "c_A": 4.369, "c_over_a": 1.258, "mean_u": 0.5, "least_and_most_buckling_of_a_column_A": [0.0, 0.0], "volume_per_cation_site_A3": 22.81, "by_element": {"Al": {"coordination": 4.4, "bond_A": 1.974, "bader_charge_e": 2.5}, "Sc": {"coordination": 4.8, "bond_A": 2.112, "bader_charge_e": 1.89}, "Ca": {"coordination": 4.9, "bond_A": 2.249, "bader_charge_e": 1.43}, "N": {"coordination": 4.4, "bond_A": 2.026, "bader_charge_e": -2.27}, "O": {"coordination": 3.7, "bond_A": 2.055, "bader_charge_e": -1.56}}}, "r²SCAN": {"a_A": 3.478, "c_A": 4.377}, "PBEsol": {"a_A": 3.477, "c_A": 4.354}, "LDA": {"a_A": 3.449, "c_A": 4.31}, "gap_eV": {"r²SCAN+rVV10": 1.88, "r²SCAN": 1.9, "PBEsol": 1.49, "LDA": 1.42, "HSE06": 2.7}, "last_filled_and_first_empty_levels'_shifts_from_the_wurtzite_phase_eV": {"HSE06": [1.01, -0.59]}}, "rock salt": {"search": "PET-MAD relaxed 259 starts, of which 259 kept this phase, and r²SCAN+rVV10 refined 18.", "r²SCAN+rVV10": {"a_A": 4.289, "volume_per_cation_site_A3": 19.73, "by_element": {"Al": {"coordination": 5.5, "bond_A": 2.059, "bader_charge_e": 2.51}, "Sc": {"coordination": 5.8, "bond_A": 2.178, "bader_charge_e": 1.9}, "Ca": {"coordination": 5.8, "bond_A": 2.284, "bader_charge_e": 1.41}, "N": {"coordination": 5.5, "bond_A": 2.106, "bader_charge_e": -2.27}, "O": {"coordination": 4.7, "bond_A": 2.106, "bader_charge_e": -1.61}}}, "r²SCAN": {"a_A": 4.298}, "PBEsol": {"a_A": 4.283}, "LDA": {"a_A": 4.246}, "gap_eV": {"r²SCAN+rVV10": 1.85, "r²SCAN": 1.88, "PBEsol": 1.36, "LDA": 1.28, "HSE06": 2.65}, "last_filled_and_first_empty_levels'_shifts_from_the_wurtzite_phase_eV": {"HSE06": [0.75, -0.9]}, "lowest_sites_found": [{"what": "O", "bonded_sites": ["Al", "Al", "Al", "Ca", "Sc", "Sc"], "nearest_dopant_A": 2.1}, {"what": "O", "bonded_sites": ["Al", "Al", "Al", "Al", "Ca", "Sc"], "nearest_dopant_A": 2.1}, {"what": "O", "bonded_sites": ["Al", "Al", "Ca", "Ca", "Sc", "Sc"], "nearest_dopant_A": 2.1}, {"what": "O", "bonded_sites": ["Al", "Al", "Al", "Ca", "Sc", "Sc"], "nearest_dopant_A": 2.1}]}, "zinc blende": {"search": "PET-MAD relaxed 251 starts, of which 251 kept this phase, and r²SCAN+rVV10 refined 18.", "r²SCAN+rVV10": {"a_A": 4.592, "volume_per_cation_site_A3": 24.2, "by_element": {"Al": {"coordination": 4.0, "bond_A": 1.913, "bader_charge_e": 2.48}, "Sc": {"coordination": 4.0, "bond_A": 2.073, "bader_charge_e": 1.87}, "Ca": {"coordination": 4.0, "bond_A": 2.242, "bader_charge_e": 1.45}, "N": {"coordination": 3.7, "bond_A": 1.963, "bader_charge_e": -2.25}, "O": {"coordination": 3.3, "bond_A": 1.976, "bader_charge_e": -1.59}}}, "r²SCAN": {"a_A": 4.599}, "PBEsol": {"a_A": 4.592}, "LDA": {"a_A": 4.553}, "gap_eV": {"r²SCAN+rVV10": 2.74, "r²SCAN": 2.77, "PBEsol": 2.34, "LDA": 2.33, "HSE06": 3.57}, "last_filled_and_first_empty_levels'_shifts_from_the_wurtzite_phase_eV": {"HSE06": [0.1, -0.63]}, "lowest_sites_found": [{"what": "O", "bonded_sites": ["Al", "Ca", "Sc", "Sc"], "nearest_dopant_A": 2.0}, {"what": "O", "bonded_sites": ["Al", "Al", "Al", "Ca"], "nearest_dopant_A": 2.0}, {"what": "O", "bonded_sites": ["Al", "Al", "Ca", "Ca"], "nearest_dopant_A": 2.0}, {"what": "O", "bonded_sites": ["Ca", "Ca", "Sc", "Sc"], "nearest_dopant_A": 2.0}]}}, "r²SCAN+rVV10_structure_of_the_wurtzite_phase": {"cell_A": [[9.942, 0.0, 0.0], [0.0, 11.48, 0.0], [0.0, 0.0, 10.053]], "fractional_positions": {"Al": "0.9987 0.0076 0.0021; 0.1641 0.2388 0.0112; 0.9965 0.1560 0.2531; 0.9937 0.0028 0.5022; 0.1542 0.2469 0.5024; 0.9971 0.1528 0.7518; 0.1598 0.9261 0.2539; 0.9964 0.5023 0.5057; 0.9953 0.6752 0.7470; 0.1607 0.9212 0.7517; 0.3352 0.1687 0.2640; 0.5102 0.4084 0.2663; 0.5108 0.2453 0.5009; 0.3377 0.4940 0.0234; 0.5002 0.7579 0.0013; 0.5085 0.9234 0.2582; 0.5126 0.7567 0.5029; 0.4992 0.9158 0.7460; 0.8379 0.2341 0.0050; 0.6659 0.1617 0.2554; 0.6710 0.9987 0.5054; 0.8338 0.2347 0.5068; 0.6727 0.1572 0.7479; 0.8284 0.9309 0.2568; 0.6733 0.5079 0.5113; 0.8312 0.7546 0.5154; 0.6670 0.6816 0.7521; 0.8360 0.9250 0.7471", "Sc": "0.1626 0.4016 0.2400; 0.9980 0.4903 0.0076; 0.1652 0.7548 0.9831; 0.1631 0.7569 0.5079; 0.3254 0.9992 0.0101; 0.4935 0.2520 0.9958; 0.3341 0.9985 0.4802; 0.3297 0.1570 0.7346; 0.5020 0.4157 0.7264; 0.3390 0.6803 0.2359; 0.3353 0.5013 0.4690; 0.3475 0.6716 0.7512; 0.6633 0.0018 0.9908; 0.8249 0.4023 0.2662; 0.8328 0.7655 0.9818; 0.6650 0.6711 0.2484", "Ca": "0.1761 0.4121 0.7592; 0.9932 0.6789 0.2514; 0.8379 0.4028 0.7316; 0.6634 0.4998 0.9813", "N": "0.9939 0.9982 0.1937; 0.1647 0.2220 0.2001; 0.9946 0.1625 0.4406; 0.1494 0.4112 0.4581; 0.0000 0.9943 0.6900; 0.1481 0.2299 0.6862; 0.0019 0.1664 0.9458; 0.1772 0.4058 0.9981; 0.9878 0.4896 0.2059; 0.1757 0.7761 0.1876; 0.9866 0.6652 0.4764; 0.1464 0.9254 0.4396; 0.1612 0.7557 0.7213; 0.9930 0.6593 0.9380; 0.1507 0.9306 0.9383; 0.3377 0.0043 0.2285; 0.5013 0.2476 0.2113; 0.3336 0.1837 0.4548; 0.5204 0.4099 0.4609; 0.3304 0.9801 0.6905; 0.5170 0.2370 0.6892; 0.3197 0.1666 0.9439; 0.4668 0.4158 0.9275; 0.3495 0.4919 0.2222; 0.5072 0.7723 0.1882; 0.3477 0.6834 0.4500; 0.5208 0.9134 0.4447; 0.5145 0.7611 0.6896; 0.3464 0.6563 0.9679; 0.4884 0.9105 0.9344; 0.6654 0.0042 0.2014; 0.8320 0.2283 0.1938; 0.6694 0.1607 0.4449; 0.8338 0.4113 0.4805; 0.6647 0.9953 0.6985; 0.8357 0.2115 0.6878; 0.6753 0.1744 0.9370; 0.6581 0.4950 0.2120; 0.6738 0.6709 0.4561; 0.8329 0.9172 0.4481; 0.6611 0.5247 0.7013; 0.8333 0.7603 0.7073; 0.6568 0.6920 0.9399; 0.8449 0.9370 0.9333", "O": "0.0067 0.5245 0.6922; 0.3404 0.5119 0.6723; 0.8466 0.3852 0.9561; 0.8171 0.7830 0.1886"}}, "run_times": ["one phase's search with PET-MAD, and its r²SCAN+rVV10 relaxations in our DFT code, 6 runs (96 atoms): 880 to 2,737 s each on 8 vCPUs (AMD EPYC, Intel Xeon).", "one route's r²SCAN+rVV10 relaxations and elastic bands in our DFT code, with starts and steps from PET-MAD (96 atoms): 681 s on 8 vCPUs (AMD EPYC).", "r²SCAN+rVV10 single points in our DFT code, with a search for lower electronic states and Bader charges (96 atoms): 902 s on 8 vCPUs (Intel Xeon).", "the phases, bands and saddle relaxed again in r²SCAN, in our DFT code, with steps from PET-MAD (96 atoms): 516 s on 8 vCPUs (AMD EPYC).", "r²SCAN single points in our DFT code, with a search for lower electronic states (96 atoms): 1,366 s on 8 vCPUs (Intel Xeon).", "the phases, bands and saddle relaxed again in PBEsol, in our DFT code, with steps from PET-MAD (96 atoms): 775 s on 8 vCPUs (Intel Xeon).", "PBEsol single points in our DFT code, with a search for lower electronic states (96 atoms): 175 s on 8 vCPUs (Intel Xeon).", "the phases, bands and saddle relaxed again in LDA, in our DFT code, with steps from PET-MAD (96 atoms): 654 s on 8 vCPUs (Intel Xeon).", "LDA single points in our DFT code, with a search for lower electronic states (96 atoms): 73 s on 8 vCPUs (Intel Xeon).", "HSE06 single points in our DFT code, with a search for lower electronic states (96 atoms): 819 s on 16 vCPUs (AMD EPYC)."]}